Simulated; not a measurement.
{"material": "amorphous SiO₂/largely crystalline HfO₂ with an oxide layer of 75% Zr and 25% Sn", "family": "dipole layers between amorphous silica and largely crystalline hafnia", "design": {"dopant": "Zr", "codopant": "Sn", "share": 25}, "added_cations_1e14_per_cm2": {"Sn": 1.81, "Zr": 5.44}, "method": "Learned potentials made this structure. NEP89 quenched the two films, and PET-MAD relaxed them, and then, with every mass set to 25 u, melted the middle of the stack at 5000 K, held it at 3200 K for 4.5 ps, cooled it to 1400 K in 9 ps and then to 100 K, and relaxed it. r²SCAN at 500 eV (PAW, Γ point, dipole correction) then relaxed it for up to 12 steps, towards 0.12 eV/Å. Atoms tagged 0 stayed where the potentials put them, and those tagged 2 moved as one body. The undoped stacks' and crystalline oxides' values were calculated beforehand in the DFT code, with the same PAW files. A threshold shift is the vacuum step of a blank, which is the same stack with a layer of HfO₂, less this stack's.", "check_against_measurements": "This method missed its check: for six elements, differences between mean shifts were 0.32 V off, where 0.25 was allowed and predicting no change gives 0.44. That supports a large change's direction, and not its size. The other quantities are unchecked. No measured shift was compared for Sn. No measured shift was compared for Zr.", "limits": "There is no silicon channel, gate metal or fixed charge, and the layer was put at the interface by hand. The potentials have no explicit long-range electrostatics. PET-MAD's energies favour large dipoles more than r²SCAN's do, so it probably exaggerates differences between layers. The slab's free faces can set its gap. The melt's height is fixed by an assumed volume for each oxide, which the added thickness mostly repeats.", "note": "This is one small glass. Its step scatters from glass to glass by 0.6 to 1.2 V, depending on the layer, so only the mean of many is a prediction. A state's shares are as the DFT code divides it among the atoms, and another division would give other shares.", "zero_of_the_shifts": "The blank only adds HfO₂ to HfO₂, which should shift nothing, yet its vacuum step lies 0.26 ± 0.05 V from that of the stack with no layer, for an unknown cause. So the zero of these shifts is unsure by about that much, and those from the blank were mostly more negative than the measured ones. This layer's mean shift is negative from the blank and positive from the stack with no layer, so the calculation doesn't show which way it moves a threshold.", "threshold_shift_of_all_cells_V": {"mean": -0.15, "standard_error": 0.069, "cells": 124, "mean_from_the_stack_with_no_layer": 0.107}, "r2SCAN": {"vacuum_step_hafnia_less_silica_eV": -1.71, "slab_gap_eV": 4.09, "highest_filled_state_shares": {"O": 0.95, "Si": 0.02, "Hf": 0.0, "Zr": 0.02, "Sn": 0.0}, "lowest_empty_state_shares": {"O": 0.48, "Si": 0.02, "Hf": 0.09, "Zr": 0.23, "Sn": 0.18}, "threshold_shift_V": 0.091, "largest_force_left_eV_per_angstrom": 0.095, "dopants": {"Sn": {"effective_coordination_number": 5.3, "oxygen_bond_angstrom": 2.044, "share_of_its_oxygens_on_Si": 0.5, "share_of_its_oxygens_on_Hf": 0.2}, "Zr": {"effective_coordination_number": 5.01, "oxygen_bond_angstrom": 2.061, "share_of_its_oxygens_on_Si": 0.44, "share_of_its_oxygens_on_Hf": 0.44}}, "Si_O_Si_bridges": 41, "oxygens_on_one_Si": 14, "O_O_bonds": 0}, "structure_from_the_learned_potentials": {"cell_angstrom": [10.5, 10.5, 30.0], "elements": "O O O O O O Si Si O Si Si O Si Si O O O Si O O O O O Si O Si O O O O O O Si O O Si Si Si O Si O O O O Si O O O Si O O Si Si Si O Si O O O Si O Si O O O Si O O O Si O O O Hf O Hf O O Hf O O O O O Hf Hf O O O O O O Hf O Hf O O O O Hf O O O O O O Hf Hf Hf Hf O O Hf O O O Hf Hf O O O Hf O O O Hf Hf Hf O Hf O O O Hf Hf O O Hf O O O O O Hf O O O O O O O Zr Zr O O O O O O Sn Zr O Zr Zr O O Zr Sn", "tags": "010010110101110000001111100001100101110110010101000011100010001111111111211221122212122212112112111122211112121122222122212122222121121112112111111111111111111111111111", "positions_angstrom": [[6.141, 8.973, 7.78], [9.678, 2.77, 13.299], [9.391, 1.949, 9.54], [10.166, 5.298, 6.734], [0.829, 7.694, 10.367], [6.963, 2.756, 8.892], [8.344, 3.226, 9.713], [2.641, 0.502, 13.32], [1.742, 6.793, 5.962], [6.422, 7.983, 11.799], [8.683, 5.002, 7.34], [8.887, 0.45, 11.621], [8.214, 3.436, 12.93], [1.289, 8.42, 14.032], [5.403, 3.307, 6.934], [3.148, 7.397, 8.138], [1.824, 9.548, 8.463], [3.17, 6.574, 6.734], [3.683, 3.306, 8.912], [4.172, 9.455, 9.529], [5.883, 7.574, 13.274], [8.321, 4.506, 14.271], [1.25, 0.944, 12.659], [4.248, 2.839, 10.389], [3.68, 5.752, 10.94], [0.199, 6.823, 6.484], [8.494, 9.266, 7.056], [4.538, 7.1, 6.005], [6.724, 8.22, 5.484], [4.806, 1.329, 10.447], [3.243, 4.697, 13.327], [7.877, 6.436, 7.118], [0.592, 8.653, 9.05], [2.94, 3.132, 11.309], [10.077, 9.801, 9.533], [9.031, 0.415, 10.02], [0.846, 6.792, 11.721], [6.55, 8.159, 14.637], [7.638, 0.006, 9.294], [9.05, 7.923, 13.071], [5.136, 8.163, 18.668], [3.407, 5.007, 6.985], [8.854, 4.558, 8.913], [1.276, 5.251, 11.52], [5.357, 8.448, 6.423], [1.403, 4.623, 15.198], [4.016, 9.436, 6.765], [5.823, 9.406, 11.361], [8.147, 7.855, 6.274], [7.968, 3.675, 6.654], [6.979, 1.038, 6.947], [7.304, 10.127, 7.767], [4.555, 10.276, 10.874], [5.188, 5.471, 10.425], [10.309, 8.991, 13.379], [4.506, 4.257, 7.901], [0.11, 7.644, 7.886], [5.345, 5.358, 8.814], [8.029, 8.264, 11.868], [3.329, 9.028, 8.213], [9.567, 7.525, 5.506], [6.842, 2.643, 7.282], [8.182, 3.639, 11.303], [8.547, 2.314, 16.18], [1.002, 7.584, 15.371], [8.74, 0.637, 16.41], [5.408, 3.906, 10.899], [2.201, 9.729, 14.313], [6.16, 6.68, 10.865], [2.774, 4.684, 11.814], [1.843, 7.529, 12.796], [3.55, 10.359, 12.136], [10.323, 3.608, 24.514], [3.481, 9.43, 19.004], [10.381, 7.882, 20.577], [10.321, 10.298, 22.988], [5.072, 9.18, 22.701], [5.119, 2.914, 18.882], [5.03, 6.731, 20.346], [5.071, 6.458, 22.502], [5.072, 3.928, 22.692], [6.819, 3.609, 24.511], [7.37, 10.443, 17.09], [8.571, 9.183, 22.696], [5.112, 1.497, 20.39], [6.821, 5.047, 22.982], [10.324, 6.414, 24.454], [10.319, 1.165, 24.465], [10.227, 4.769, 17.072], [1.57, 9.178, 22.697], [10.375, 5.336, 20.803], [3.221, 2.574, 20.462], [1.57, 7.706, 24.085], [3.435, 0.05, 20.743], [3.306, 3.891, 18.948], [8.572, 3.933, 22.7], [10.142, 0.228, 17.226], [8.589, 8.141, 18.759], [6.829, 2.607, 20.692], [6.931, 9.357, 19.174], [5.079, 1.207, 22.504], [8.571, 6.461, 22.499], [3.318, 8.854, 24.516], [6.693, 0.053, 20.858], [5.02, 5.407, 18.766], [1.601, 10.484, 18.908], [6.867, 4.061, 19.158], [1.571, 2.459, 24.09], [8.587, 6.804, 20.393], [5.071, 7.707, 24.088], [1.255, 7.777, 18.384], [6.934, 2.612, 13.475], [10.324, 5.045, 22.982], [3.322, 6.412, 24.458], [1.576, 6.455, 22.5], [10.32, 8.856, 24.512], [3.321, 10.292, 22.987], [10.269, 9.336, 19.088], [6.821, 6.415, 24.456], [6.822, 8.856, 24.514], [8.572, 1.213, 22.504], [1.486, 1.419, 20.429], [1.573, 3.926, 22.695], [3.338, 5.307, 20.749], [3.323, 3.606, 24.513], [3.322, 5.044, 22.983], [8.57, 7.711, 24.084], [5.073, 2.461, 24.086], [3.324, 1.164, 24.457], [8.591, 1.571, 20.476], [1.567, 1.206, 22.507], [8.539, 5.373, 19.05], [6.69, 5.33, 20.814], [6.822, 10.298, 22.989], [10.19, 4.106, 19.114], [10.438, 0.043, 20.858], [5.574, 1.932, 16.026], [8.572, 2.46, 24.091], [3.229, 7.863, 20.347], [10.349, 2.642, 20.674], [6.826, 1.166, 24.465], [1.32, 2.57, 18.646], [5.045, 4.432, 15.222], [1.556, 6.663, 20.3], [0.701, 1.978, 15.49], [8.603, 0.054, 19.254], [1.59, 5.198, 18.823], [6.149, 7.338, 15.961], [6.804, 7.86, 20.587], [6.814, 4.462, 17.076], [3.249, 5.936, 16.764], [1.315, 6.214, 16.813], [1.699, 1.242, 17.053], [3.302, 1.647, 14.268], [5.213, 0.166, 18.759], [3.316, 10.358, 17.042], [3.018, 2.961, 16.913], [8.555, 2.874, 18.874], [9.901, 6.658, 12.512], [6.816, 3.31, 15.383], [10.136, 3.67, 15.328], [5.936, 9.632, 14.862], [5.353, 0.153, 16.457], [9.908, 0.732, 13.264], [8.169, 7.903, 14.424], [8.885, 0.172, 14.877], [5.247, 5.81, 16.719], [3.192, 3.58, 14.945]]}, "structure_after_r2SCAN": {"cell_angstrom": [10.5, 10.5, 30.0], "elements": "O O O O O O Si Si O Si Si O Si Si O O O Si O O O O O Si O Si O O O O O O Si O O Si Si Si O Si O O O O Si O O O Si O O Si Si Si O Si O O O Si O Si O O O Si O O O Si O O O Hf O Hf O O Hf O O O O O Hf Hf O O O O O O Hf O Hf O O O O Hf O O O O O O Hf Hf Hf Hf O O Hf O O O Hf Hf O O O Hf O O O Hf Hf Hf O Hf O O O Hf Hf O O Hf O O O O O Hf O O O O O O O Zr Zr O O O O O O Sn Zr O Zr Zr O O Zr Sn", "tags": "010010110101110000001111100001100101110110010101000011100010001111111111211221122212122212112112111122211112121122222122212122222121121112112111111111111111111111111111", "positions_angstrom": [[6.141, 8.973, 7.78], [9.62, 2.712, 13.202], [9.391, 1.949, 9.54], [10.166, 5.298, 6.734], [0.825, 7.691, 10.353], [6.963, 2.756, 8.892], [8.346, 3.22, 9.69], [2.615, 0.464, 13.226], [1.742, 6.793, 5.962], [6.451, 7.968, 11.727], [8.683, 5.002, 7.34], [8.872, 0.438, 11.607], [8.152, 3.374, 12.854], [1.281, 8.377, 13.958], [5.403, 3.307, 6.934], [3.148, 7.397, 8.138], [1.824, 9.548, 8.463], [3.17, 6.574, 6.734], [3.683, 3.306, 8.912], [4.172, 9.455, 9.529], [5.9, 7.495, 13.179], [8.252, 4.43, 14.192], [1.25, 0.882, 12.509], [4.257, 2.835, 10.383], [3.692, 5.758, 10.925], [0.199, 6.823, 6.484], [8.494, 9.266, 7.056], [4.538, 7.1, 6.005], [6.724, 8.22, 5.484], [4.815, 1.327, 10.441], [3.179, 4.739, 13.296], [7.877, 6.436, 7.118], [0.592, 8.653, 9.05], [2.955, 3.127, 11.309], [10.077, 9.801, 9.533], [9.032, 0.414, 10.01], [0.841, 6.758, 11.672], [6.542, 8.102, 14.542], [7.638, 0.006, 9.294], [9.053, 7.874, 13.025], [5.047, 8.075, 18.502], [3.407, 5.007, 6.985], [8.854, 4.558, 8.913], [1.271, 5.227, 11.424], [5.357, 8.448, 6.423], [1.298, 4.502, 15.071], [4.016, 9.436, 6.765], [5.869, 9.404, 11.322], [8.147, 7.855, 6.274], [7.968, 3.675, 6.654], [6.979, 1.038, 6.947], [7.304, 10.127, 7.767], [4.594, 10.269, 10.856], [5.199, 5.466, 10.416], [10.307, 8.943, 13.323], [4.506, 4.257, 7.901], [0.11, 7.644, 7.886], [5.345, 5.358, 8.814], [8.055, 8.242, 11.819], [3.329, 9.028, 8.213], [9.567, 7.525, 5.506], [6.842, 2.643, 7.282], [8.145, 3.655, 11.257], [8.46, 2.196, 16.06], [0.985, 7.535, 15.284], [8.639, 0.518, 16.258], [5.41, 3.905, 10.899], [2.16, 9.708, 14.239], [6.194, 6.671, 10.795], [2.765, 4.688, 11.768], [1.854, 7.482, 12.74], [3.594, 10.308, 12.121], [10.229, 3.545, 24.328], [3.403, 9.36, 18.844], [10.286, 7.804, 20.42], [10.228, 10.235, 22.803], [4.978, 9.117, 22.516], [5.041, 2.835, 18.709], [4.939, 6.664, 20.17], [4.977, 6.395, 22.316], [4.978, 3.865, 22.506], [6.726, 3.546, 24.326], [7.282, 10.32, 16.943], [8.478, 9.12, 22.51], [5.024, 1.425, 20.209], [6.728, 4.984, 22.796], [10.23, 6.351, 24.268], [10.226, 1.102, 24.28], [10.125, 4.675, 16.928], [1.477, 9.115, 22.511], [10.288, 5.258, 20.622], [3.106, 2.493, 20.243], [1.477, 7.643, 23.9], [3.346, -0.018, 20.568], [3.248, 3.826, 18.77], [8.479, 3.87, 22.514], [10.044, 0.096, 17.059], [8.493, 8.043, 18.582], [6.74, 2.532, 20.525], [6.846, 9.271, 19.004], [4.986, 1.144, 22.319], [8.478, 6.398, 22.314], [3.225, 8.791, 24.33], [6.599, -0.014, 20.675], [4.938, 5.329, 18.598], [1.516, 10.355, 18.728], [6.788, 3.979, 18.999], [1.478, 2.396, 23.905], [8.495, 6.722, 20.214], [4.977, 7.644, 23.903], [1.11, 7.623, 18.222], [6.88, 2.526, 13.37], [10.23, 4.982, 22.797], [3.228, 6.349, 24.272], [1.482, 6.392, 22.314], [10.226, 8.793, 24.327], [3.228, 10.23, 22.802], [10.174, 9.229, 18.917], [6.727, 6.352, 24.271], [6.728, 8.794, 24.329], [8.479, 1.15, 22.319], [1.381, 1.327, 20.233], [1.48, 3.863, 22.51], [3.259, 5.232, 20.569], [3.229, 3.543, 24.327], [3.229, 4.981, 22.797], [8.477, 7.648, 23.898], [4.979, 2.398, 23.901], [3.23, 1.101, 24.271], [8.501, 1.484, 20.296], [1.474, 1.143, 22.322], [8.454, 5.28, 18.887], [6.597, 5.265, 20.635], [6.728, 10.236, 22.804], [10.099, 4.001, 18.948], [10.347, -0.034, 20.675], [5.505, 1.838, 15.922], [8.478, 2.397, 23.905], [3.121, 7.784, 20.152], [10.257, 2.564, 20.52], [6.732, 1.103, 24.279], [1.132, 2.412, 18.434], [4.987, 4.333, 15.104], [1.455, 6.571, 20.119], [0.58, 1.814, 15.28], [8.516, -0.048, 19.094], [1.509, 5.071, 18.658], [6.087, 7.307, 15.862], [6.715, 7.787, 20.419], [6.742, 4.395, 16.927], [3.173, 5.78, 16.608], [1.227, 6.084, 16.664], [1.594, 1.11, 16.864], [3.245, 1.614, 14.184], [5.129, 0.086, 18.582], [3.235, 10.257, 16.877], [2.895, 2.864, 16.774], [8.464, 2.78, 18.704], [9.906, 6.609, 12.475], [6.74, 3.21, 15.269], [10.038, 3.553, 15.206], [5.917, 9.58, 14.699], [5.264, 0.051, 16.293], [9.926, 0.686, 13.224], [8.162, 7.815, 14.373], [8.775, 0.061, 14.728], [5.178, 5.748, 16.568], [3.123, 3.536, 14.842]]}, "run_times": ["melt and quench of 2 cells with the learned potential PET-MAD, 64 runs (168 atoms): 4,384 to 7,392 s each on 4 vCPUs (AMD EPYC).", "r²SCAN relaxation, 128 runs (168 atoms): 112 to 1,447 s each on 16 vCPUs (AMD EPYC, Intel Xeon).", "HSE06 single point, 4 runs (168 atoms): 461 to 690 s each on 16 vCPUs (AMD EPYC, Intel Xeon)."]}